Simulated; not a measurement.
{"material": "amorphous Nb₆₂Ti₂₀Al₁₁Si₇ oxide", "nominal_atomic_percent": {"Al": 3.38, "Nb": 19.05, "O": 69.28, "Si": 2.15, "Ti": 6.14}, "how_its_cells_were_made": "The learned potential PET-MAD-S 1.6 cooled 6 melts of about 98 atoms (starting temperature 3200 to 4000 K) at 71 to 88 K/ps, with its pressure corrected to DFT's, to 45% of their starting temperature, and then to 300 K in a few ps. VASP, in r²SCAN+rVV10 without spin, then relaxed each glass's atoms and volume at 0 K. Springs kept the hot anions from pairing. So fast a quench leaves more disorder than a real glass has, and the composition may really crystallise or unmix.", "cells": 6, "density": {"method": "The volume that VASP's r²SCAN+rVV10 gave after the learned potential's quench.", "known_error": "It was 4% from the measured density (root mean square) in 45 oxide glasses and dense films.", "g_per_cm3": 4.12}, "thermal_conductivity": {"method": "Calculated by the harmonic theory of Allen and Feldman, in r²SCAN+rVV10 without spin, by our plane-wave PAW DFT code. That relaxed each cell's atoms again at its volume, to 0.003 eV/Å, and found its force constants by perturbation theory, at 500 eV and Γ. They were interpolated to 4×4×4 wavevectors, with the long-ranged forces of the Born charges. A mode's diffusivity sums its couplings to the others by the heat flux, and we gave that sum's delta function a Gaussian's standard deviation of 1.2 meV, which is four spacings of the lower half of the modes. The modes have Bose–Einstein statistics, and the structure is frozen at every temperature. Anharmonicity, the long free paths of sound waves, any electrons' heat and a film's interfaces are left out.", "known_error": "It usually reads low, and it failed its check on films. For about 55 bulk oxide glasses at room temperature, it gave a median 0.8 of the measured value, and 0.65 to 1.1 for eight in ten. About a quarter of those were measured as diffusivities, which we multiplied by our own heat capacities. For 19 oxide and nitride films the median was 0.8 too, but that range was 0.5 to 1.6, and it predicted the changes between one laboratory's films no better than assuming none. In–Zn and In–Ga–Zn oxides read 0.45 to 0.75, and no oxide of Hf or Zr could be checked. Other temperatures are nearly unchecked, and the cold values can be much lower still, as Si₃N₄'s was at 100 K.", "numerical_tests": "In tests on three to fourteen oxide cells each, other k-points, a higher cutoff or HSE06 moved the value at 300 K by under 2%. Twice the atoms moved Al₂O₃'s by 2%, and SiO₂'s by −1 ± 8%. VASP's force constants, with our own sum, agreed within 3% in two cells.", "cautions": ["Some of these results are doubtful; see the notes after them."], "at_300_k_w_per_m_k": 0.878, "its_standard_error_over_the_cells": 0.01, "by_cell_at_300_k_w_per_m_k": {"1": 0.878, "2": 0.849, "3": 0.9, "4": 0.899, "5": 0.847, "6": 0.897}, "thermal_diffusivity_at_300_k_mm2_per_s": 0.396, "by_temperature_w_per_m_k": {"100 K": 0.433, "150 K": 0.602, "200 K": 0.723, "250 K": 0.812, "300 K": 0.878, "400 K": 0.965, "500 K": 1.02, "600 K": 1.05}, "notes_on_the_results": {"cautions": ["In cell 4, some interpolated modes away from Γ are imaginary, and are left out."]}}, "minimum_thermal_conductivity": {"method": "Cahill and Pohl's formula, for comparison, with the speeds of sound from Voigt's averages of VASP's r²SCAN+rVV10 elastic constants. For those a learned potential proposed how the ions follow a strain.", "known_error": "For about 75 oxides and nitrides, the value at 300 K was a median 1.0 times the measured one, and 0.7 to 1.6 for eight in ten. Such cells' Young's moduli average about a fifth under the measured ones, so the speeds are probably a tenth low.", "longitudinal_and_transverse_speeds_km_per_s": [5.13, 2.86], "at_300_k_w_per_m_k": 0.95, "at_high_temperature_w_per_m_k": 1.1}, "thermodynamics": {"method": "Our harmonic sums over the same r²SCAN+rVV10 modes of our DFT code, at constant volume.", "known_error": "They weren't checked against measurements. They leave out anharmonicity, expansion, the glass transition and the configurational entropy.", "heat_capacity_j_per_g_k": {"100 K": 0.209, "150 K": 0.324, "200 K": 0.416, "250 K": 0.486, "300 K": 0.539, "400 K": 0.61, "500 K": 0.652, "600 K": 0.678}, "vibrational_entropy_at_300_k_j_per_k_and_mole_of_atoms": 18.0, "zero_point_energy_mev_per_atom": 76.3}, "vibrations": {"method": "Our sums over the same harmonic r²SCAN+rVV10 modes and Allen–Feldman diffusivities of our DFT code, with the cells pooled. A participation ratio is 1 where all atoms share a mode's energy equally.", "known_error": "They weren't checked against measurements. In four cells of various glasses, VASP's wavenumbers agreed within about 5 cm⁻¹ (root mean square). So small a cell describes the lowest band poorly, and overstates a localised mode's participation ratio.", "columns": ["per cent of the modes", "their mean diffusivity in mm²/s", "per cent of the conductivity at 300 K", "their mean participation ratio at Γ", "per cent of the infrared intensity at Γ, by the Born charges of every cell"], "by_wavenumber_per_cm": {"0 to 100": [7.2, 0.73, 18.3, 0.33, 1.1], "100 to 200": [16.0, 0.486, 26.2, 0.41, 4.6], "200 to 300": [17.4, 0.4, 21.8, 0.46, 11.0], "300 to 400": [14.6, 0.314, 12.9, 0.42, 13.5], "400 to 500": [12.4, 0.242, 7.3, 0.34, 15.5], "500 to 600": [9.7, 0.247, 4.9, 0.27, 21.1], "600 to 700": [7.9, 0.275, 3.6, 0.25, 13.6], "700 to 800": [4.8, 0.373, 2.4, 0.25, 9.2], "800 to 900": [4.8, 0.351, 1.7, 0.22, 5.7], "900 to 1000": [3.8, 0.234, 0.7, 0.13, 2.9], "1000 to 1100": [1.1, 0.097, 0.1, 0.05, 1.4], "1100 to 1200": [0.3, 0.032, 0.0, 0.02, 0.4]}}, "dielectric_response": {"method": "Perturbation theory in r²SCAN+rVV10 by our DFT code, on a shifted 2×2×2 mesh, with the ions' part from the harmonic modes at Γ. One soft mode can dominate that part in a cell, so these are medians over every cell.", "known_error": "These weren't themselves checked against measurements. In 356 oxide cells both constants were a median 2% above those of a method in VASP, whose static constant erred by about 25% against measured oxides. That one was 1.6 to 1.8 times too high for five of nine films with much La or Zr, and only 0.4 to 0.6 of the four highest measured constants, those of Nb₂O₅, SrTa₂O₆, LaLuO₃ and a bismuth borate.", "electronic_dielectric_constant": 4.48, "static_dielectric_constant": 21.7, "mean_born_charges_e": {"Al": 3.5, "Nb": 6.05, "O": -2.42, "Si": 4.08, "Ti": 5.11}}, "run_times": ["r²SCAN+rVV10 relaxation, perturbation theory with a field and Allen–Feldman sums in our DFT code, 6 runs (97 to 101 atoms): 491 to 807 s each on 16 vCPUs (AMD EPYC)."]}